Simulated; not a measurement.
{"formula": "Hf4AgAuN2", "space_group": "Amm2", "property": "Bader charges", "method": {"name": "r²SCAN, with Bader's analysis of the density", "program": "our DFT code", "known_error": "In our tests on over 100 crystals, our DFT code's and VASP's mean charges of an element differed by 0.01 e in the median, and by about 0.3 e at most, in perchlorates, where our DFT code's match a calculation with all the electrons."}, "notes": ["Sites are numbered by element in the order of the structure's list, and are given only where an element's atoms differ by 0.05 e or more.", "A Bader charge is not an oxidation state: in a salt it's usually smaller, and in an alloy it also counts how the atoms share the space.", "Our own script averages the atoms' charges, and gives any maximum of the density on a bond between two like atoms of a non-metal or metalloid to those atoms.", "Electrons between the atoms, as in an electride, count as an atom's unless the density has a maximum there.", "The values leave out spin–orbit coupling."], "structure": {"cell": {"a": 4.518, "b": 3.211, "c": 17.135}, "sites": [["Hf", "2a", 0, 0, 0], ["Hf", "2a", 0, 0, 0.1794], ["Hf", "2b", 0.5, 0, 0.3972], ["Hf", "2b", 0.5, 0, 0.5775], ["Ag", "2a", 0, 0, 0.8337], ["Au", "2b", 0.5, 0, 0.7434], ["N", "2a", 0, 0, 0.59], ["N", "2b", 0.5, 0, 0.9864]], "relaxed_in": "r²SCAN", "starting_structure": "a calculated one from the Open Quantum Materials Database"}, "values": {"mean_charges_e": {"Hf": 1.61, "Ag": -0.94, "Au": -1.47, "N": -2.03}, "charges_of_unlike_sites_e": {"Hf1": 1.51, "Hf2": 1.74, "Hf3": 1.66, "Hf4": 1.55}, "mean_basin_volumes_Å3": {"Hf": 13.9, "Ag": 21.0, "Au": 24.2, "N": 11.7}}, "ground_state": {"method": "r²SCAN", "program": "our DFT code", "energy_above_hull_meV_per_atom": 36, "magnetic_order": "none"}, "run_times": {"this_property": ["Our DFT code, r²SCAN single point with Bader charges (8 atoms, 825 k-points): 75 s on 4 vCPUs (AMD EPYC)."]}}